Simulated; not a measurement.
{"formula": "Y3Mg3Ag2Al", "space_group": "P-62m", "property": "relaxed structure and formation energy", "method": {"name": "r²SCAN", "program": "dft", "known_error": "On alloys and other crystals with few anions or none in our tests, it missed measured formation enthalpies by 0.05 eV per atom and volumes by 1.5% on average. Its competing phases and elements may have used any of our builds. Put on one zero, their energies agreed within 0.13 meV per atom in nine of ten, but about one magnetic run in fifty ended in another state."}, "notes": ["A learned potential took the relaxation's first steps, and DFT finished it. No distortion of lower symmetry was looked for, except any that an order of spins or orbitals brings, so the crystal may be unstable against one.", "The hull is built from a list of measured and predicted phases of these elements, in the same method. Most of those were relaxed by a learned potential and then loosely by DFT, which in a few left the potential's cell as it was.", "In our tests the cohesive energies of 22 transition metals missed by 0.4 eV per atom on average, and a compound carries its elements' errors in proportion.", "The states at the Fermi level are averaged over about 0.1 eV.", "The formation energy is relative to hcp Y (ferromagnetic in r²SCAN, unlike the real metal; the moments lower that metal by about 40 meV per Y atom), hcp Mg, fcc Ag and fcc Al.", "Our list of phases has no other structure of this formula, so none was compared."], "values": {"formation_energy_eV_per_atom": -0.277, "energy_above_hull_meV_per_atom": 50, "cohesive_energy_eV_per_atom": 3.26, "band_gap_eV": 0.0, "states_at_fermi_level_per_eV_per_atom": 0.65, "unenhanced_sommerfeld_coefficient_mJ_per_K2_per_mol_of_atoms": 1.54, "density_g_per_cm3": 4.54, "volume_Å3_per_atom": 23.68, "magnetic_order": "none", "dimensions_of_bonding": 3, "is_polar": false, "nearest_neighbours_Å": {"Mg–Al": 2.82, "Mg–Ag": 2.95, "Y–Ag": 3.12}, "neighbours": {"Y": "4 Ag at 3.12 Å, 1 Al at 3.17 Å and 6 Mg (2 at 3.35 and 4 at 3.47 Å)", "Mg": "2 Al at 2.82 Å, 2 Ag at 2.95 Å, 2 Mg at 3.25 Å and 6 Y (2 at 3.35 and 4 at 3.47 Å)", "Ag": "3 Mg at 2.95 Å and 6 Y at 3.12 Å", "Al": "6 Mg at 2.82 Å and 3 Y at 3.17 Å"}, "shortest_distances_of_other_pairs_Å": {"Y–Y": 3.99}, "lowest_mixture_of_other_formulas": [{"formula": "YMgAg", "space_group": "P-62m", "share_of_atoms": 0.5, "formation_energy_eV_per_atom": -0.284, "structure_is_from": "the Materials Project"}, {"formula": "Y3Mg3AgAl2", "space_group": "P-62m", "share_of_atoms": 0.5, "formation_energy_eV_per_atom": -0.369, "structure_is_from": "OQMD"}], "energy_above_that_mixture_meV_per_atom": 50}, "structure": {"cell": {"a": 7.652, "c": 4.202}, "sites": [["Y", "3f", 0.4142, 0, 0], ["Mg", "3g", 0.7547, 0, 0.5], ["Ag", "2d", "1/3", "2/3", 0.5], ["Al", "1a", 0, 0, 0]], "relaxed_in": "r²SCAN", "before_relaxation": {"source": "a calculated one from the Open Quantum Materials Database", "space_group": "P-62m", "cell": {"a": 7.673, "c": 4.175}, "sites": [["Y", "3f", 0.4121, 0, 0], ["Mg", "3g", 0.7531, 0, 0.5], ["Ag", "2d", "1/3", "2/3", 0.5], ["Al", "1a", 0, 0, 0]]}}, "notes_on_the_results": {"notes": ["No lower state came from starting with parallel or opposed spins."]}, "run_times": {"relaxation_and_ground_state": ["The learned potential PET-MAD, first guess at the structure, which DFT may not use (9 atoms): 9 s on 4 vCPUs (AMD EPYC).", "r²SCAN single point, 10 runs (9 atoms): from 9 s (225 k-points, light settings) to 24 s (225 k-points, spin-polarised, light settings) on 4 vCPUs, summing to 2.5 min.", "r²SCAN single point, 4 runs (18 atoms, spin-polarised, light settings): from 19 s (5×5×5 k-mesh) to 29 s (162 k-points) on 16 vCPUs, summing to 91 s.", "r²SCAN relaxation (9 atoms, 225 k-points, 8 steps): 27 s on 4 vCPUs (AMD EPYC).", "r²SCAN relaxation (9 atoms, 588 k-points, 6 steps): 14 s on 16 vCPUs (AMD EPYC).", "r²SCAN single point with band energies (9 atoms, 250 k-points, bands at 120 k-points): 8 s on 16 vCPUs (AMD EPYC).", "Together these used 43 vCPU-minutes."]}}